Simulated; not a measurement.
{"formula": "K2CaThS4", "space_group": "P2/m", "property": "orbital make-up of the electronic states", "method": {"name": "r²SCAN+rVV10, with Löwdin's projections of the states", "program": "our DFT code", "known_error": "In our tests on 61 crystals, our DFT code and VASP agreed within 0.05 eV on a centre and 1 point on a share nine times in ten, but another choice of orbitals often changes a share by 10 to 60% of itself, and typically moves a centre by 0.1 eV, or by 0.3 for an early metal's d and 0.7 for a metal's p."}, "notes": ["Our DFT code projects the states on free atoms' orbitals, made orthogonal by Löwdin's method, and our own script averages over energy, so counts and shares are approximate.", "A shell's centre is the mean energy of the middle 80% of its filled states, over all its element's atoms, and its marks are the means around their 10% and 90% points. Its count includes its share of the bonds, so a formally empty shell has one too.", "Energies are from the valence-band top, and states are counted down to −12 eV, or −17 for K 3p, Th 6d and S 3p. A shell may have gaps between its marks, so its centre is a mean and needn't be a level. Weight in a distant band can pull a mark far out, and the centre too.", "The shares of the highest filled and the lowest empty state are means over any states that are degenerate with them. Those within 0.3 eV can differ, since a flatter band nearby can outweigh that state.", "In reality the 5f states of Th are much changed by spin–orbit coupling and by correlation, which are left out, so their figures are only a rough guide.", "The rest of the states lies in shells that aren't named, such as most elements' outer s, or in no orbital, as between the atoms. Most metals' empty p shells aren't projected on, so their neighbours' counts and shares take in part of that weight.", "The empty d shell of Ca is projected on for the shares, and not for the counts.", "The d shells of Ca and Th are wide enough to take in part of the neighbours' states, so their weight in the filled states can be too high.", "The f shell of Th is empty in the free atom, so its count is mixed in from other states, and its weight in the filled states depends much on the projection.", "r²SCAN puts the empty f levels of Th too low, so their share of the lowest empty states can be too high.", "These states are calculated without spin–orbit coupling, which would split Th 5f and Th 6d.", "The remaining notes are on the crystal's structure and ground state.", "The gap in r²SCAN+rVV10 is typically 20 to 30% too narrow, by our tests."], "values": {"filled_shells": {"K 3p": {"electrons_per_atom": 6.0, "centre_eV": -12.57, "lower_mark_eV": -12.8, "upper_mark_eV": -12.2}, "Th 6d": {"electrons_per_atom": 2.3, "centre_eV": null, "lower_mark_eV": null, "upper_mark_eV": -1.1}, "Th 5f": {"electrons_per_atom": 0.6, "centre_eV": -0.85, "lower_mark_eV": -4.0, "upper_mark_eV": -0.2}, "S 3p": {"electrons_per_atom": 5.0, "centre_eV": -1.19, "lower_mark_eV": -2.3, "upper_mark_eV": -0.3}}, "shares_within_0.3_eV_of_the_valence_band_top_percent": {"S 3p": 89, "Th 5f": 5, "Ca 3d": 2, "Th 6d": 1, "the rest": 3}, "shares_within_0.3_eV_of_the_conduction_band_bottom_percent": {"Th 6d": 65, "S 3p": 8, "Th 5f": 5, "Ca 3d": 4, "the rest": 18}, "shares_of_the_highest_filled_state_percent": {"S 3p": 96, "Th 6d": 1, "the rest": 2}, "shares_of_the_lowest_empty_state_percent": {"Th 6d": 66, "Ca 3d": 8, "S 3p": 7, "the rest": 19}}, "structure": {"cell": {"a": 7.136, "b": 4.186, "c": 7.645, "beta": 108.24}, "sites": [["K", "1a", 0, 0, 0], ["K", "1e", 0.5, 0.5, 0], ["Ca", "1f", 0, 0.5, 0.5], ["Th", "1g", 0.5, 0, 0.5], ["S", "2m", 0.2451, 0, 0.7065], ["S", "2n", 0.2703, 0.5, 0.2907]], "relaxed_in": "r²SCAN+rVV10", "starting_structure": "a calculated one from the Alexandria database"}, "ground_state": {"method": "r²SCAN+rVV10", "program": "our DFT code", "energy_above_hull_meV_per_atom": 10, "magnetic_order": "none"}, "notes_on_the_results": {"notes": ["Part of Th 6d lies far down, among the s bands, which pull its lower mark down to −11.0 eV, and can pull its centre too, which comes out at −3.13 eV, so neither is given as a value.", "The highest energy at which K 3p holds most of the states is −12.27 eV, and the next band begins 0.60 eV above that."]}, "run_times": {"this_property": ["Our DFT code, r²SCAN+rVV10 single point with density of states, 2 runs (8 atoms, 96 k-points, 832-point k-mesh for the density of states): 17 to 32 s each on 16 vCPUs.", "Of these, the runs added for the analysis of the shells (methods run: r²SCAN+rVV10) used 4.5 vCPU-minutes.", "Of these, the runs added for the analysis of the band edges (methods run: r²SCAN+rVV10) used 8.5 vCPU-minutes.", "A calculation may also rest on runs that weren't added for it."]}}